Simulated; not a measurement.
{"material": "amorphous SiO₂/largely crystalline HfO₂ with an oxide layer of 50% Dy and 50% Li", "family": "dipole layers between amorphous silica and largely crystalline hafnia", "design": {"dopant": "Li", "codopant": "Dy", "share": 50}, "added_cations_1e14_per_cm2": {"Dy": 3.63, "Li": 3.63}, "method": "Learned potentials made this structure. NEP89 quenched the two films, and PET-MAD relaxed them, and then, with every mass set to 25 u, melted the middle of the stack at 5000 K, held it at 3200 K for 4.5 ps, cooled it to 1400 K in 9 ps and then to 100 K, and relaxed it. r²SCAN in our DFT code at 500 eV (PAW, Γ point, dipole correction) then relaxed it for up to 12 steps, towards 0.12 eV/Å. Atoms tagged 0 stayed where the potentials put them, and those tagged 2 moved as one body. The undoped stacks' and crystalline oxides' values were calculated beforehand in our DFT code, with the same PAW files. A threshold shift is the vacuum step of a blank, which is the same stack with a layer of HfO₂, less this stack's. The learned potential is poor for open 4f shells, so it melted Y in place of Dy, and only the DFT relaxation tells the two apart. There Dy is trivalent, with its 4f electrons held in the core, so their levels are left out of the gap.", "check_against_measurements": "This method missed its check: for six elements, differences between mean shifts were 0.32 V off, where 0.25 was allowed and predicting no change gives 0.44. That supports a large change's direction, and not its size. The other quantities are unchecked. Measured with Dy alone, in other stacks: about −0.25 V from a 1 nm cap, of which an unknown share reached the interface (Van Elshocht et al., Journal of Vacuum Science and Technology B 27, 209, 2009). No measured shift was compared for Li.", "limits": "There is no silicon channel, gate metal or fixed charge, and the layer was put at the interface by hand. The potentials have no explicit long-range electrostatics. PET-MAD's energies favour large dipoles more than r²SCAN's do, so it probably exaggerates differences between layers. The slab's free faces can set its gap. The melt's height is fixed by an assumed volume for each oxide, which the added thickness mostly repeats.", "note": "This is one small glass. Its step scatters from glass to glass by 0.6 to 1.2 V, depending on the layer, so only the mean of many is a prediction. A state's shares are as our DFT code divides it among the atoms, and another division would give other shares.", "caution": "Some of these results are doubtful; see the notes after them.", "zero_of_the_shifts": "The blank only adds HfO₂ to HfO₂, which should shift nothing, yet its vacuum step lies 0.26 ± 0.05 V from that of the stack with no layer, for an unknown cause. So the zero of these shifts is unsure by about that much, and those from the blank were mostly more negative than the measured ones.", "threshold_shift_of_all_cells_V": {"mean": -0.614, "standard_error": 0.071, "cells": 128, "mean_from_the_stack_with_no_layer": -0.349}, "r2SCAN": {"vacuum_step_hafnia_less_silica_eV": -1.22, "slab_gap_eV": 3.799, "highest_filled_state_shares": {"Si": 0.05, "O": 0.93, "Hf": 0.0, "Dy": 0.0, "Li": 0.01}, "lowest_empty_state_shares": {"Si": 0.01, "O": 0.45, "Hf": 0.5, "Dy": 0.02, "Li": 0.01}, "threshold_shift_V": -0.198, "largest_force_left_eV_per_angstrom": 0.043, "dopants": {"Dy": {"effective_coordination_number": 5.96, "oxygen_bond_angstrom": 2.288, "share_of_its_oxygens_on_Si": 0.55, "share_of_its_oxygens_on_Hf": 0.64}, "Li": {"effective_coordination_number": 2.39, "oxygen_bond_angstrom": 1.897, "share_of_its_oxygens_on_Si": 0.89, "share_of_its_oxygens_on_Hf": 0.11}}, "Si_O_Si_bridges": 41, "oxygens_on_one_Si": 14, "O_O_bonds": 0}, "structure_from_the_learned_potentials": {"cell_angstrom": [10.5, 10.5, 28.0], "elements": "Si O O Si Si Si Si O O Si Si O Si O O O O O O Si O O Si O O O O Si O Si O Si O O O O O O Si O O O Si O Si O Si Si O Si O Si Si O O Si O O O O O O O Si O Si O O O O O O O O O Hf Hf Hf O O O Hf O Hf O Hf O Hf Hf Hf O O O Hf O O Hf Hf O O Hf Hf O O O Hf O O Hf O O Hf O O O O O Hf Hf O O Hf O O Hf O O Hf Hf O O O O O O O O O O O Hf O O O Dy O O O Dy O Li Dy O O O Li Dy Li Li O", "tags": "0001100000110101011101100110010111110111010011111000110111100100101010101212122222122221221121121121212111221112112121221122122221112112112111221111111111111111", "positions_angstrom": [[0.76, 0.581, 5.782], [4.452, 4.374, 7.948], [8.65, 3.185, 6.671], [4.521, 3.814, 12.026], [9.509, 3.844, 10.392], [4.683, 7.5, 6.482], [5.706, 1.906, 5.875], [0.191, 9.733, 6.489], [2.17, 0.05, 5.13], [8.631, 1.666, 6.082], [5.384, 9.229, 10.385], [4.293, 7.993, 10.322], [9.533, 9.768, 7.631], [9.141, 0.507, 11.875], [4.379, 6.017, 5.869], [9.717, 5.057, 11.446], [1.183, 1.844, 6.707], [3.812, 3.81, 10.548], [7.804, 6.708, 11.867], [9.162, 2.111, 11.933], [5.341, 3.475, 5.61], [5.667, 9.939, 8.973], [2.153, 7.22, 15.419], [3.704, 10.429, 7.385], [3.813, 7.754, 7.837], [5.169, 2.291, 12.452], [9.467, 7.778, 10.243], [9.352, 4.511, 7.275], [2.787, 3.875, 5.971], [9.025, 5.905, 12.648], [4.206, 8.718, 5.491], [7.881, 7.559, 10.49], [10.294, 9.883, 9.082], [6.866, 8.753, 10.866], [2.132, 3.485, 17.056], [8.871, 2.562, 13.448], [7.197, 1.58, 5.332], [4.835, 10.239, 11.489], [3.307, 4.323, 9.099], [4.582, 3.141, 17.213], [8.646, 0.603, 7.324], [3.423, 4.183, 13.121], [1.56, 3.396, 6.919], [2.054, 3.38, 8.464], [3.141, 7.453, 9.283], [7.32, 0.125, 17.588], [10.121, 10.099, 12.821], [1.792, 1.693, 13.69], [1.685, 8.142, 9.638], [7.62, 7.162, 7.63], [9.89, 1.242, 5.089], [4.726, 0.668, 8.415], [4.38, 0.847, 12.533], [4.707, 0.14, 13.938], [8.622, 8.436, 7.627], [0.27, 8.758, 10.167], [7.268, 6.817, 9.18], [3.902, 1.355, 9.552], [2.033, 5.664, 15.036], [9.582, 4.357, 8.871], [0.354, 4.46, 6.64], [0.467, 9.256, 11.711], [4.675, 0.869, 5.155], [4.265, 4.461, 6.324], [0.017, 2.672, 11.047], [3.661, 10.243, 5.76], [2.821, 5.859, 9.386], [8.454, 5.859, 7.046], [9.15, 9.487, 13.989], [5.608, 1.663, 7.492], [8.183, 2.971, 10.885], [6.298, 7.531, 6.743], [2.342, 5.185, 19.012], [6.579, 1.567, 22.909], [0.667, 0.513, 13.661], [5.141, 1.566, 21.383], [5.91, 1.613, 17.337], [10.396, 5.061, 21.379], [6.253, 10.315, 21.096], [9.024, 5.06, 22.847], [3.727, 6.821, 20.904], [10.391, 1.565, 21.38], [9.694, 3.76, 16.876], [5.139, 8.567, 21.389], [3.725, 10.319, 20.901], [7.726, 10.314, 22.481], [8.986, 3.306, 20.896], [3.506, 6.847, 18.825], [7.729, 6.814, 22.481], [7.73, 3.311, 22.479], [9.629, 1.559, 19.13], [2.776, 1.314, 12.381], [3.768, 8.571, 22.861], [0.867, 8.668, 17.521], [7.132, 3.059, 17.779], [8.979, 6.816, 20.896], [3.417, 10.348, 18.807], [8.156, 10.475, 15.58], [1.327, 8.566, 22.908], [10.155, 8.657, 19.223], [2.476, 6.816, 22.486], [8.905, 3.45, 18.664], [6.262, 3.314, 21.088], [10.109, 5.094, 19.237], [1.154, 3.124, 13.945], [3.24, 3.326, 18.763], [1.013, 3.313, 21.088], [6.585, 5.062, 22.909], [3.517, 10.088, 15.426], [4.799, 10.191, 16.961], [5.705, 4.51, 15.483], [2.478, 3.314, 22.482], [2.77, 1.466, 14.981], [2.233, 7.075, 17.098], [1.006, 6.816, 21.095], [4.9, 8.612, 19.182], [1.004, 10.317, 21.095], [8.704, 6.729, 18.783], [2.474, 10.317, 22.485], [9.02, 8.566, 22.851], [3.353, 8.157, 14.887], [6.093, 5.009, 17.477], [3.769, 1.566, 22.857], [3.734, 3.312, 20.9], [6.196, 8.395, 17.493], [6.254, 6.817, 21.097], [1.333, 5.063, 22.908], [10.39, 8.566, 21.381], [5.145, 5.063, 21.384], [2.308, 8.591, 19.067], [10.131, 6.783, 13.362], [7.586, 5.098, 18.976], [8.976, 10.316, 20.894], [9.994, 6.97, 17.221], [4.864, 5.015, 19.16], [6.58, 8.565, 22.911], [5.056, 1.333, 19.166], [7.604, 8.467, 18.921], [1.327, 1.569, 22.91], [6.909, 1.524, 15.398], [8.859, 10.222, 18.823], [7.157, 8.831, 15.64], [3.773, 5.065, 22.853], [9.019, 1.56, 22.854], [6.871, 3.48, 13.957], [4.901, 6.809, 17.31], [9.697, 9.937, 16.912], [5.855, 4.652, 12.286], [0.861, 5.118, 17.358], [2.203, 10.091, 17.009], [10.046, 3.215, 14.96], [3.378, 3.78, 15.32], [7.391, 6.668, 17.045], [0.801, 8.134, 15.398], [8.156, 5.347, 13.927], [6.275, 6.272, 12.888], [9.094, 7.375, 15.204], [1.608, 4.845, 13.27], [2.385, 1.817, 10.336], [2.437, 1.523, 19.064]]}, "structure_after_r2SCAN": {"cell_angstrom": [10.5, 10.5, 28.0], "elements": "Si O O Si Si Si Si O O Si Si O Si O O O O O O Si O O Si O O O O Si O Si O Si O O O O O O Si O O O Si O Si O Si Si O Si O Si Si O O Si O O O O O O O Si O Si O O O O O O O O O Hf Hf Hf O O O Hf O Hf O Hf O Hf Hf Hf O O O Hf O O Hf Hf O O Hf Hf O O O Hf O O Hf O O Hf O O O O O Hf Hf O O Hf O O Hf O O Hf Hf O O O O O O O O O O O Hf O O O Dy O O O Dy O Li Dy O O O Li Dy Li Li O", "tags": "0001100000110101011101100110010111110111010011111000110111100100101010101212122222122221221121121121212111221112112121221122122221112112112111221111111111111111", "positions_angstrom": [[0.76, 0.581, 5.782], [4.452, 4.374, 7.948], [8.65, 3.185, 6.671], [4.563, 3.799, 11.938], [9.525, 3.78, 10.362], [4.683, 7.5, 6.482], [5.706, 1.906, 5.875], [0.191, 9.733, 6.489], [2.17, 0.05, 5.13], [8.631, 1.666, 6.082], [5.435, 9.195, 10.331], [4.334, 7.966, 10.301], [9.533, 9.768, 7.631], [9.204, 0.398, 11.733], [4.379, 6.017, 5.869], [9.773, 4.978, 11.414], [1.183, 1.844, 6.707], [3.837, 3.765, 10.485], [7.835, 6.648, 11.825], [9.205, 1.997, 11.846], [5.341, 3.475, 5.61], [5.683, 9.924, 8.924], [2.156, 7.166, 15.24], [3.704, 10.429, 7.385], [3.813, 7.754, 7.837], [5.18, 2.272, 12.381], [9.499, 7.721, 10.196], [9.352, 4.511, 7.275], [2.787, 3.875, 5.971], [9.065, 5.84, 12.586], [4.206, 8.718, 5.491], [7.913, 7.518, 10.464], [10.3, 9.864, 9.074], [6.92, 8.734, 10.818], [2.142, 3.419, 16.881], [8.909, 2.375, 13.382], [7.197, 1.58, 5.332], [4.901, 10.221, 11.417], [3.304, 4.322, 9.082], [4.602, 3.116, 17.045], [8.646, 0.603, 7.324], [3.454, 4.198, 13.002], [1.56, 3.396, 6.919], [2.054, 3.38, 8.464], [3.166, 7.436, 9.28], [7.327, 0.099, 17.409], [10.164, 10.022, 12.735], [1.811, 1.648, 13.575], [1.708, 8.121, 9.58], [7.62, 7.162, 7.63], [9.89, 1.242, 5.089], [4.726, 0.668, 8.415], [4.397, 0.826, 12.43], [4.715, 0.109, 13.832], [8.622, 8.436, 7.627], [0.295, 8.712, 10.12], [7.266, 6.785, 9.167], [3.902, 1.331, 9.558], [2.026, 5.603, 14.886], [9.582, 4.357, 8.871], [0.354, 4.46, 6.64], [0.535, 9.165, 11.666], [4.675, 0.869, 5.155], [4.265, 4.461, 6.324], [0.04, 2.586, 10.952], [3.661, 10.243, 5.76], [2.83, 5.849, 9.394], [8.454, 5.859, 7.046], [9.162, 9.428, 13.87], [5.608, 1.663, 7.492], [8.204, 2.906, 10.866], [6.298, 7.531, 6.743], [2.344, 5.132, 18.821], [6.584, 1.496, 22.712], [0.704, 0.452, 13.569], [5.146, 1.495, 21.186], [5.9, 1.564, 17.14], [10.401, 4.99, 21.182], [6.258, 10.244, 20.899], [9.029, 4.989, 22.65], [3.732, 6.75, 20.706], [10.396, 1.494, 21.183], [9.703, 3.692, 16.69], [5.144, 8.496, 21.192], [3.73, 10.248, 20.704], [7.731, 10.243, 22.284], [8.99, 3.235, 20.698], [3.512, 6.786, 18.632], [7.734, 6.742, 22.284], [7.735, 3.24, 22.282], [9.644, 1.486, 18.942], [2.793, 1.271, 12.269], [3.773, 8.5, 22.664], [0.878, 8.623, 17.345], [7.148, 2.975, 17.61], [8.984, 6.745, 20.699], [3.422, 10.291, 18.623], [8.145, 10.453, 15.413], [1.332, 8.495, 22.711], [10.161, 8.594, 19.038], [2.481, 6.745, 22.288], [8.923, 3.373, 18.471], [6.267, 3.243, 20.891], [10.12, 5.022, 19.037], [1.172, 3.084, 13.777], [3.243, 3.262, 18.58], [1.018, 3.242, 20.891], [6.59, 4.991, 22.712], [3.498, 10.018, 15.264], [4.798, 10.118, 16.778], [5.745, 4.442, 15.304], [2.483, 3.242, 22.285], [2.799, 1.446, 14.858], [2.25, 7.032, 16.915], [1.01, 6.744, 20.898], [4.91, 8.54, 18.988], [1.008, 10.246, 20.898], [8.714, 6.664, 18.591], [2.479, 10.246, 22.288], [9.025, 8.495, 22.654], [3.361, 8.094, 14.698], [6.114, 4.936, 17.305], [3.774, 1.495, 22.66], [3.739, 3.241, 20.702], [6.198, 8.323, 17.299], [6.259, 6.746, 20.9], [1.338, 4.992, 22.711], [10.395, 8.495, 21.184], [5.15, 4.992, 21.187], [2.313, 8.528, 18.891], [10.158, 6.743, 13.279], [7.6, 5.031, 18.781], [8.981, 10.245, 20.697], [10.019, 6.917, 17.047], [4.874, 4.957, 18.982], [6.585, 8.494, 22.714], [5.051, 1.274, 18.976], [7.612, 8.404, 18.716], [1.332, 1.498, 22.712], [6.864, 1.475, 15.223], [8.86, 10.155, 18.629], [7.164, 8.796, 15.466], [3.778, 4.994, 22.656], [9.024, 1.489, 22.657], [6.913, 3.392, 13.806], [4.912, 6.731, 17.116], [9.689, 9.858, 16.724], [5.912, 4.616, 12.165], [0.874, 5.063, 17.162], [2.198, 10.058, 16.84], [10.074, 3.156, 14.81], [3.409, 3.732, 15.166], [7.409, 6.61, 16.853], [0.82, 8.104, 15.232], [8.222, 5.225, 13.841], [6.294, 6.209, 12.87], [9.093, 7.367, 15.083], [1.635, 4.807, 13.119], [2.357, 1.818, 10.281], [2.437, 1.462, 18.881]]}, "notes_on_the_results": {"known_limit": "Where our DFT code holds a lanthanide's 4f shell in the core, it uses pslibrary's PAW files with an added f projector. That projector was set by agreement with VASP, so a repeat in VASP isn't wholly independent. "}, "run_times": ["melt and quench of 2 cells with the learned potential PET-MAD, 64 runs (160 atoms): 2,082 to 7,195 s each on 4 vCPUs (AMD EPYC, Intel Xeon).", "r²SCAN relaxation in our DFT code, 128 runs (160 atoms): 103 to 866 s each on 16 vCPUs (AMD EPYC, Intel Xeon).", "HSE06 single point in our DFT code, 4 runs (160 atoms): 633 to 886 s each on 16 vCPUs (AMD EPYC, Intel Xeon)."]}